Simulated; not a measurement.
{"subject": "Diffusion of one Ga adatom on monolayer 1T-HfSe₂", "series": ["Adatoms on monolayer 1T-HfSe₂, in which the adatom changes", "Ga adatoms on free-standing monolayers, in which the monolayer changes"], "substrate": "The cell has Hf₁₆Se₃₂ and one adatom, in 15.02 × 15.02 Å at 60°, and is 18.6 Å high. The sheet is free-standing, with no atom held, and its unstrained r²SCAN+rVV10 lattice constant is 3.755 Å. The clean slab was relaxed in each semilocal method, also from one random shake, which found nothing lower by over 0.02 eV.", "method": {"r²SCAN+rVV10": "Plane-wave PAW in the DFT code, with a cutoff of 450 eV (the middle of a smooth one), 2 × 2 k-points centred on Γ, Gaussian smearing of 0.01 eV extrapolated to zero, and a dipole correction. Spin is collinear, with a free moment. Each site and saddle is converged to 0.03 eV/Å on DFT's own forces, and each saddle's DFT curvature along its path is negative or nearly zero, unless a doubt says otherwise. Forces had an SCF tolerance of 1e-6 eV an atom, which is looser than the default. Each energy had the default, and the program's search for lower electronic states.", "rev-vdW-DF2": "Converged in the same way at its own lattice constant (-0.1%), with a cutoff of 420 eV. Its points began at r²SCAN+rVV10's, and it had no search of its own for other sites or paths.", "PBEsol": "Converged in the same way at its own lattice constant (-1.2%), with a cutoff of 420 eV. Its points began at r²SCAN+rVV10's, and it had no search of its own for other sites or paths.", "HSE06+D3(BJ)": "Single points on r²SCAN+rVV10's structures, at 420 eV, with the search for lower electronic states. D3 has its published weights, under which its coefficients can jump along a path, so the barriers are HSE06's without it. Only each route's highest saddle was repeated.", "search": "The learned potential PET-MAD-S v1.6.0 and then PET-OMat-S v1.0.0, corrected to this case's 14 r²SCAN+rVV10 points, proposed the structures. From 8 unlike places it found 2 sites and traced 1 path between sites. Exchange with the surface's atoms isn't covered. Every energy here is DFT's, but which sites a saddle joins, and the stability of each point in other directions, rest on that corrected potential.", "left_out": "The energies have no zero-point or thermal part, and no spin–orbit coupling. The cell is neutral, and the surface has no defects but those named."}, "known_errors": ["Against 87 measured barriers on flat faces, mostly of metals, r²SCAN+rVV10's median error is 26% (0.08 eV), more often too high than too low, which misses our mark of 20%. Between cases that share an adatom or a substrate and differ by over 0.1 eV, it has the right order in 169 of 186 pairs, with a mean error of 47% of the mean difference. The measurements have errors too, and those of different laboratories sometimes differ severalfold. Only 9 of them aren't on metals (Ge(001), Si(001), TiO2(110), graphene), and there the median error is 31% (0.09 eV), or 26% in PBEsol.", "Against 26 measured adsorption energies of metal atoms, nearly all on metals, r²SCAN+rVV10's median error is 26% (0.53 eV; always guessing the measured median gives 15%), and it binds too strongly in 21. That misses our mark of 10%.", "A harder search from other starts, begun on another potential, was made for 10 random cases of this sort. It changed 1 of 8 barriers by over 0.03 eV (+0.03 eV), and 1 more had a value in only one of the searches. Rearranged structures are only met by chance, and it met one over 0.1 eV below the usual search's lowest in none of those cases. In one its lowest site was 0.4 eV (15%) higher.", "In 5 random cases on sheets, a wider cell changed barriers by a mean of 0.01 eV (2% of their mean size) and at most 0.02 eV, and adsorption energies by a mean of 0.03 eV (1% of their mean size) and at most 0.08 eV. In 1 case the larger cell gave no barrier."], "meanings": "An adsorption energy is from the clean slab and the free atom, and is negative where the atom binds. A barrier for hopping is the highest saddle on the lowest route that was found from the adatom's lowest site to a copy of it, less that site's energy. A structure counts as rearranged, and not as a site, if an atom of the slab has left its place, or if the adatom lies over 2 Å below where it would touch the slab from above (by covalent radii).", "doubts": ["Some of these results are doubtful; see the notes after them."], "energies_eV": {"barrier for hopping, in the easiest direction": {"r²SCAN+rVV10": 0.143, "rev-vdW-DF2": 0.135, "PBEsol": 0.189, "HSE06": 0.132}, "adsorption energy": {"r²SCAN+rVV10": -2.196, "rev-vdW-DF2": -2.299, "PBEsol": -2.58, "HSE06+D3(BJ)": -2.258}}, "agreement_between_methods": ["The barrier for hopping spans 0.057 eV among these 4 methods, or 38% of their mean size.", "The adsorption energy spans 0.384 eV among these 4 methods, or 16% of their mean size.", "They agree on the sign of each energy that more than one of them gives."], "rates_per_second": {"about": "At 25, 100, 250 and 400 °C, for crossing one copy of that saddle from the site that its barrier counts from, by transition-state theory with no tunnelling or recrossing. Every method takes r²SCAN+rVV10's prefactors, which treat the adatom alone, on a held slab, as a quantum harmonic oscillator. The prefactors haven't been checked against measurements, and an error of 0.1 eV in a barrier changes a rate 49-fold at 25 °C and 5.6-fold at 400 °C.", "hopping, in the easiest direction": {"prefactor": "1.8e12, 1.8e12, 1.8e12, 1.8e12 (from vibrations of 2.2, 2.2 and 3.3 THz at the site, and 2.6 and 3.6 THz across the saddle)", "note": "The barrier is under 3 kT from 250 °C in rev-vdW-DF2 and HSE06, and from 400 °C in r²SCAN+rVV10. The motion is then no longer by separate hops, and the rate is only a scale.", "r²SCAN+rVV10": "6.7e9, 2.1e10, 7.3e10, 1.5e11", "rev-vdW-DF2": "9.2e9, 2.6e10, 8.8e10, 1.7e11", "PBEsol": "1.1e9, 4.9e9, 2.6e10, 6.7e10", "HSE06": "1.0e10, 2.9e10, 9.4e10, 1.8e11", "fastest_over_slowest": "9.2, 5.9, 3.5, 2.7"}}, "routes_in_r²SCAN+rVV10": {"barrier for hopping, in the easiest direction": "Routes of this height span the whole plane. On the corrected potential one of them has 2 moves, of 2.2 and 2.2 Å, and advances by (1.9, -3.2) Å."}, "sites_and_saddles_in_r²SCAN+rVV10": {"lowest site": {"place": "the site above a chalcogen of the lower plane", "nearest_neighbours_A": "3 Se at 2.78, 3 Hf at 4.00", "height_over_the_clean_slab's_outermost_atom_A": 1.74, "most_displaced_atom_of_the_slab": "Hf, by 0.06 Å", "adatom's_Bader_charge_e": 0.64, "adatom's_Hirshfeld_moment_muB": 0.0, "atoms_around_the_adatom_A": "Ga 0.00 0.00 0.00; Se 1.88 -1.09 -1.73; Se -1.88 -1.09 -1.74; Se 0.00 2.17 -1.73; Hf 0.00 -2.19 -3.34; Hf -1.90 1.10 -3.34; Hf 1.90 1.10 -3.34"}, "saddle of the hop": {"energy_over_the_lowest_site_eV": 0.143, "place": "1.1 Å from the site above a chalcogen of the lower plane", "nearest_neighbours_A": "2 Se at 2.70, 1 Se at 3.72, 1 Hf at 3.75", "height_over_the_clean_slab's_outermost_atom_A": 1.9, "most_displaced_atom_of_the_slab": "Hf, by 0.12 Å", "adatom's_Bader_charge_e": 0.64, "adatom's_Hirshfeld_moment_muB": 0.0, "adatom's_rough_share_of_the_motion_along_the_path": 0.96, "atoms_around_the_adatom_A": "Ga 0.00 0.00 0.00; Se 0.96 -1.62 -1.94; Se -0.92 1.64 -1.94; Se -2.78 -1.60 -1.89; Hf 0.98 0.57 -3.57; Se 2.80 1.62 -1.91"}, "other site 1": {"energy_over_the_lowest_site_eV": 0.006, "place": "the site above Hf", "nearest_neighbours_A": "3 Se at 2.81, 1 Hf at 3.54", "height_over_the_clean_slab's_outermost_atom_A": 1.8, "most_displaced_atom_of_the_slab": "Hf, by 0.19 Å", "adatom's_Bader_charge_e": 0.6, "adatom's_Hirshfeld_moment_muB": 0.0, "cell's_moment_muB": 0.5, "atoms_around_the_adatom_A": "Ga 0.00 0.00 0.00; Se -1.85 1.07 -1.83; Se 0.00 -2.13 -1.83; Se 1.85 1.07 -1.83; Hf 0.00 0.00 -3.54; Se -3.74 -2.16 -1.79; Se 0.00 4.32 -1.79; Se 3.74 -2.16 -1.79"}}, "clean_surface": {"band_edges_on_a_Γ_centred_3x3_mesh_from_the_vacuum_eV": {"r²SCAN+rVV10": [-5.9, -4.94], "HSE06+D3(BJ)": [-6.1, -4.78]}, "the_same_at_the_k_points_of_the_adatom's_runs,_which_can_miss_the_edges": {"r²SCAN+rVV10": [-5.9, -4.95], "HSE06+D3(BJ)": [-6.1, -4.78]}}, "free_atom": {"moment_muB": {"r²SCAN+rVV10": 1.0, "rev-vdW-DF2": 1.0, "PBEsol": 1.0, "HSE06+D3(BJ)": 1.0}}, "notes_on_the_results": {"doubts": ["In r²SCAN+rVV10 the lowest site, saddle of the hop and other site 1 have partly filled or nearly touching levels, so the energy and moment there may depend on the cell and the k-mesh, and no polaron was sought.", "For the lowest site, the program warned in HSE06+D3(BJ) that D3's coefficients switch near this geometry, which affects the adsorption energy.", "For the lowest site and saddle of the hop, the program warned in HSE06+D3(BJ) of excitonic instability.", "For the lowest site and saddle of the hop, the program warned in HSE06+D3(BJ) that the state's uneven filling of the k-points may be an artefact of exact exchange.", "In HSE06+D3(BJ) the lowest site and saddle of the hop have partly filled or nearly touching levels, so the energy and moment there may depend on the cell and the k-mesh, and no polaron was sought."]}, "run_times": ["r²SCAN+rVV10 scan of a sheet's lattice constant in the DFT code (3 atoms): 20 s on 8 vCPUs (AMD EPYC).", "r²SCAN+rVV10 relaxation of a clean slab (48 atoms): 264 s on 16 vCPUs (AMD EPYC).", "search for sites and paths on the learned potential PET-MAD-S v1.6.0 (49 atoms): 25 s on 8 vCPUs (Intel Xeon).", "r²SCAN+rVV10 single points that steer the search in the DFT code, 4 runs (49 atoms): 13 to 17 s each on one H100.", "search for sites and paths on the learned potential PET-OMat-S v1.0.0, corrected to the DFT points so far, 2 runs (49 atoms): 88 to 106 s each on 8 vCPUs (AMD EPYC, Intel Xeon).", "r²SCAN+rVV10 points that settle a minimum, and its search for lower states, in the DFT code, 2 runs (49 atoms): 32 to 40 s each on one H100.", "r²SCAN+rVV10 points that settle a saddle, and its search for lower states, in the DFT code (49 atoms): 60 s on one H100.", "r²SCAN+rVV10 single point of a clean slab, with the search for lower states, in the DFT code (48 atoms): 236 s on 16 vCPUs (AMD EPYC).", "r²SCAN+rVV10 states of a free atom in the DFT code (1 atoms): 423 s on 8 vCPUs (Intel Xeon).", "r²SCAN+rVV10 single point of a clean slab, for its band edges, in the DFT code (48 atoms): 9 s on one H200.", "r²SCAN+rVV10 single points for the adatom's vibrations in the DFT code, 2 runs (49 atoms): 20 s each on one H100.", "rev-vdW-DF2 scan of a sheet's lattice constant in the DFT code (3 atoms): 25 s on 8 vCPUs (AMD EPYC).", "rev-vdW-DF2 relaxation of a clean slab, 2 runs (48 atoms): 17 to 152 s each on 16 vCPUs (AMD EPYC).", "rev-vdW-DF2 single point of a clean slab, with the search for lower states, in the DFT code (48 atoms): 123 s on 16 vCPUs (AMD EPYC).", "rev-vdW-DF2 states of a free atom in the DFT code (1 atoms): 117 s on 8 vCPUs (AMD EPYC).", "rev-vdW-DF2 points that settle a minimum, and its search for lower states, in the DFT code, 2 runs (49 atoms): 37 to 38 s each on one H100.", "rev-vdW-DF2 points that settle a saddle, and its search for lower states, in the DFT code (49 atoms): 34 s on one H100.", "PBEsol scan of a sheet's lattice constant in the DFT code (3 atoms): 18 s on 8 vCPUs (AMD EPYC).", "PBEsol relaxation of a clean slab, 2 runs (48 atoms): 10 to 121 s each on 16 vCPUs (AMD EPYC).", "PBEsol single point of a clean slab, with the search for lower states, in the DFT code (48 atoms): 105 s on 16 vCPUs (AMD EPYC).", "PBEsol states of a free atom in the DFT code (1 atoms): 41 s on 8 vCPUs (AMD EPYC).", "PBEsol points that settle a minimum, and its search for lower states, in the DFT code, 2 runs (49 atoms): 24 to 32 s each on one H100.", "PBEsol points that settle a saddle, and its search for lower states, in the DFT code (49 atoms): 29 s on one H100.", "HSE06+D3(BJ) single point of a clean slab, with the search for lower states, in the DFT code (48 atoms): 45 s on one H200.", "HSE06+D3(BJ) states of a free atom in the DFT code (1 atoms): 130 s on 8 vCPUs (Intel Xeon).", "HSE06+D3(BJ) single point of a clean slab, for its band edges, in the DFT code (48 atoms): 15 s on one H200.", "HSE06+D3(BJ) single points, with the search for lower states, in the DFT code (49 atoms): 161 s on one H100."]}